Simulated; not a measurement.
{"formula": "VOSe", "space_group": "P3m1", "property": "Bader charges", "method": {"name": "r²SCAN+rVV10, with Bader's analysis of the density", "program": "our DFT code", "known_error": "In our tests on over 100 crystals, our DFT code's and VASP's mean charges of an element differed by 0.01 e in the median, and by about 0.3 e at most, in perchlorates, where our DFT code's match a calculation with all the electrons."}, "notes": ["A Bader charge is not an oxidation state: in a salt it's usually smaller, and in an alloy it also counts how the atoms share the space.", "Our own script averages the atoms' charges, and gives any maximum of the density on a bond between two like atoms of a non-metal or metalloid to those atoms.", "Electrons between the atoms, as in an electride, count as an atom's unless the density has a maximum there.", "The remaining notes are on the crystal's structure and ground state.", "Without a U, r²SCAN+rVV10 can turn an insulating oxide or halide with moments into a metal.", "r²SCAN+rVV10 can give a metal moments that are too large, or that the real one lacks, and can choose the wrong order."], "structure": {"cell": {"a": 3.14, "c": 5.467}, "sites": [["V", "1a", 0, 0, 0], ["O", "1b", "1/3", "2/3", 0.1269], ["Se", "1c", "2/3", "1/3", 0.6755]], "relaxed_in": "r²SCAN+rVV10", "starting_structure": "a calculated one from the Alexandria database"}, "values": {"mean_charges_e": {"V": 1.74, "O": -1.19, "Se": -0.55}, "mean_basin_volumes_Å3": {"V": 8.8, "O": 13.9, "Se": 24.0}}, "ground_state": {"method": "r²SCAN+rVV10", "program": "our DFT code", "energy_above_hull_meV_per_atom": 184, "magnetic_order": "ferromagnetic"}, "run_times": {"this_property": ["Our DFT code, r²SCAN+rVV10 single point with Bader charges (3 atoms, 5,184 k-points, spin-polarised): 21 s on 16 vCPUs (AMD EPYC)."]}}